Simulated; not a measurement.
{"formula": "Ba5In2Al3Sn", "space_group": "P-6m2", "property": "Bader charges", "method": {"name": "r²SCAN, with Bader's analysis of the density", "program": "our DFT code", "known_error": "In our tests on over 100 crystals, our DFT code's and VASP's mean charges of an element differed by 0.01 e in the median, and by about 0.3 e at most, in perchlorates, where our DFT code's match a calculation with all the electrons."}, "notes": ["Sites are numbered by element in the order of the structure's list, and are given only where an element's atoms differ by 0.05 e or more.", "A Bader charge is not an oxidation state: in a salt it's usually smaller, and in an alloy it also counts how the atoms share the space.", "Our own script averages the atoms' charges, and gives any maximum of the density on a bond between two like atoms of a non-metal or metalloid to those atoms.", "Electrons between the atoms, as in an electride, count as an atom's unless the density has a maximum there.", "The values leave out spin–orbit coupling."], "structure": {"cell": {"a": 6.16, "c": 11.341}, "sites": [["Ba", "1a", 0, 0, 0], ["Ba", "2h", "1/3", "2/3", 0.3281], ["Ba", "2i", "2/3", "1/3", 0.199], ["In", "2g", 0, 0, 0.3188], ["Al", "3k", 0.8158, 0.1842, 0.5], ["Sn", "1c", "1/3", "2/3", 0]], "relaxed_in": "r²SCAN", "starting_structure": "a calculated one, made by putting other elements into a structure from the Materials Project or the Crystallography Open Database and relaxing it with the learned potential PET-OMat"}, "values": {"mean_charges_e": {"Ba": 1.1, "In": -1.3, "Al": -0.26, "Sn": -2.14}, "charges_of_unlike_sites_e": {"Ba1": 1.12, "Ba2": 1.07, "Ba3": 1.13}, "mean_basin_volumes_Å3": {"Ba": 31.4, "In": 39.4, "Al": 24.5, "Sn": 63.3}}, "ground_state": {"method": "r²SCAN", "program": "our DFT code", "energy_above_hull_meV_per_atom": 0, "magnetic_order": "none"}, "run_times": {"this_property": ["Our DFT code, r²SCAN single point with Bader charges (11 atoms, 320 k-points): 36 s on 4 vCPUs (AMD EPYC)."]}}